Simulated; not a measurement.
{"formula": "RbZnBe3F9", "space_group": "P-6c2", "property": "Raman spectrum", "method": {"name": "harmonic modes at Γ, from force constants, Born charges and Raman tensors by perturbation theory in r²SCAN, with Placzek's formula for a powder's areas at 532 nm and 300 K, off resonance", "program": "The DFT code, with our own scripts for the modes, their symmetries and their areas", "known_error": "In our tests on 40 insulators, half of 110 measured Raman lines were met within 1.4%, and nine in ten within 7%; the line of largest area was the one that is measured strongest in 8 of 10 crystals (whose spectra we took from memory), and no efficiency was set against a measured one."}, "notes": ["Strongest means of largest area. Widths aren't calculated, and a narrow line may stand taller.", "Only a few kinds of bond are examined in naming a mode's motion, so it may also stretch others.", "Polar modes are given at their transverse frequencies, with only the Raman area that is scattered within about 15 cm⁻¹ of those. Their longitudinal and oblique waves scatter at other frequencies, and are left out of the lines, the total and the shares.", "Stability away from Γ wasn't calculated.", "The remaining notes are on the crystal's structure and ground state.", "The gap of a halide in r²SCAN is typically 25 to 35% too narrow, by our tests."], "caution": "Some of these results are doubtful; see the notes after them.", "values": {"lines_allowed_by_symmetry": 34, "strongest_line_cm-1": 421, "strongest_line_percent_of_area": 22, "strongest_line_efficiency_1e-9_per_cm_per_sr": 2.4, "total_efficiency_1e-9_per_cm_per_sr": 11, "lines": [{"frequency_cm-1": 55, "symmetry": "E″", "area_percent_of_strongest": "<1", "kinetic_energy_and_motion": "F 71%, Rb 26%; turns Be₃F₉ groups"}, {"frequency_cm-1": 72, "symmetry": "E″", "area_percent_of_strongest": 2, "kinetic_energy_and_motion": "Rb 45%, F 43%"}, {"frequency_cm-1": 101, "symmetry": "E′", "area_percent_of_strongest": 3, "kinetic_energy_and_motion": "Rb 65%, F 25%"}, {"frequency_cm-1": 103, "symmetry": "E″", "area_percent_of_strongest": "<1", "kinetic_energy_and_motion": "F 74%; bends Be₃F₉ groups"}, {"frequency_cm-1": 111, "symmetry": "E′", "area_percent_of_strongest": 27, "kinetic_energy_and_motion": "F 79%; shifts Be₃F₉ groups"}, {"frequency_cm-1": 139, "symmetry": "E″", "area_percent_of_strongest": 6, "kinetic_energy_and_motion": "F 90%; bends Be₃F₉ groups"}, {"frequency_cm-1": 144, "symmetry": "E″", "area_percent_of_strongest": 19, "kinetic_energy_and_motion": "F 69%, Zn 23%; turns Be₃F₉ groups"}, {"frequency_cm-1": 168, "symmetry": "E″", "area_percent_of_strongest": "<1", "kinetic_energy_and_motion": "F 63%, Zn 30%"}, {"frequency_cm-1": 177, "symmetry": "E′", "area_percent_of_strongest": 5, "kinetic_energy_and_motion": "F 57%, Zn 38%"}, {"frequency_cm-1": 187, "symmetry": "A1′", "area_percent_of_strongest": 99, "kinetic_energy_and_motion": "F 91%; turns Be₃F₉ groups"}, {"frequency_cm-1": 204, "symmetry": "E′", "area_percent_of_strongest": "<1", "kinetic_energy_and_motion": "F 95%; bends Be₃F₉ groups"}, {"frequency_cm-1": 227, "symmetry": "E′", "area_percent_of_strongest": 3, "kinetic_energy_and_motion": "F 81%, Zn 16%; bends Be₃F₉ groups"}, {"frequency_cm-1": 262, "symmetry": "E″", "area_percent_of_strongest": 32, "kinetic_energy_and_motion": "F 96%; bends Be₃F₉ groups"}, {"frequency_cm-1": 262, "symmetry": "A1′", "area_percent_of_strongest": 73, "kinetic_energy_and_motion": "F 91%; bends Be₃F₉ groups"}, {"frequency_cm-1": 264, "symmetry": "E′", "area_percent_of_strongest": "<1", "kinetic_energy_and_motion": "F 99%; bends Be₃F₉ groups"}, {"frequency_cm-1": 279, "symmetry": "E″", "area_percent_of_strongest": "<1", "kinetic_energy_and_motion": "F 87%; bends Be₃F₉ groups"}, {"frequency_cm-1": 285, "symmetry": "E′", "area_percent_of_strongest": 14, "kinetic_energy_and_motion": "F 84%; bends Be₃F₉ groups"}, {"frequency_cm-1": 348, "symmetry": "E′", "area_percent_of_strongest": "<1", "kinetic_energy_and_motion": "F 83%, Be 16%; bends Be₃F₉ groups"}, {"frequency_cm-1": 369, "symmetry": "E″", "area_percent_of_strongest": 5, "kinetic_energy_and_motion": "F 90%; bends Be₃F₉ groups"}, {"frequency_cm-1": 375, "symmetry": "E′", "area_percent_of_strongest": 7, "kinetic_energy_and_motion": "F 77%, Be 16%; bends Be₃F₉ groups"}, {"frequency_cm-1": 407, "symmetry": "A1′", "area_percent_of_strongest": 32, "kinetic_energy_and_motion": "F 98%; bends Be₃F₉ groups"}, {"frequency_cm-1": 410, "symmetry": "E″", "area_percent_of_strongest": "<1", "kinetic_energy_and_motion": "F 78%; bends Be₃F₉ groups"}, {"frequency_cm-1": 421, "symmetry": "A1′", "area_percent_of_strongest": 100, "kinetic_energy_and_motion": "F 80%, Be 20%; bends Be₃F₉ groups"}, {"frequency_cm-1": 519, "symmetry": "A1′", "area_percent_of_strongest": 5, "kinetic_energy_and_motion": "F 82%, Be 18%; stretches Be–F symmetrically"}, {"frequency_cm-1": 591, "symmetry": "E′", "area_percent_of_strongest": 2, "kinetic_energy_and_motion": "F 90%; stretches Be–F"}, {"frequency_cm-1": 603, "symmetry": "E′", "area_percent_of_strongest": 1, "kinetic_energy_and_motion": "F 90%; stretches Be–F"}, {"frequency_cm-1": 673, "symmetry": "A1′", "area_percent_of_strongest": "<1", "kinetic_energy_and_motion": "Be 62%, F 38%; stretches Be–F antisymmetrically"}, {"frequency_cm-1": 734, "symmetry": "E′", "area_percent_of_strongest": "<1", "kinetic_energy_and_motion": "Be 70%, F 30%; stretches Be–F"}, {"frequency_cm-1": 744, "symmetry": "E′", "area_percent_of_strongest": "<1", "kinetic_energy_and_motion": "Be 69%, F 30%; stretches Be–F"}, {"frequency_cm-1": 823, "symmetry": "E′", "area_percent_of_strongest": 3, "kinetic_energy_and_motion": "Be 85%; stretches Be–F"}, {"frequency_cm-1": 833, "symmetry": "E′", "area_percent_of_strongest": 3, "kinetic_energy_and_motion": "Be 84%, F 16%; stretches Be–F"}, {"frequency_cm-1": 837, "symmetry": "E″", "area_percent_of_strongest": 13, "kinetic_energy_and_motion": "Be 82%, F 18%; stretches Be–F antisymmetrically"}, {"frequency_cm-1": 859, "symmetry": "E″", "area_percent_of_strongest": 2, "kinetic_energy_and_motion": "Be 80%, F 20%; stretches Be–F antisymmetrically"}, {"frequency_cm-1": 898, "symmetry": "A1′", "area_percent_of_strongest": 7, "kinetic_energy_and_motion": "Be 80%, F 20%; stretches Be–F symmetrically"}], "optical_modes_by_where_symmetry_allows_them": {"Raman": "7A1′ + 12E″", "infrared": "6A2″", "Raman and infrared": "15E′", "neither Raman nor infrared": "5A1″ + 9A2′"}, "mean_electronic_permittivity": 1.88}, "structure": {"cell": {"a": 6.675, "c": 9.674}, "sites": [["Rb", "2a", 0, 0, 0], ["Zn", "2c", "1/3", "2/3", 0], ["Be", "6k", 0.4561, 0.0559, 0.25], ["F", "6k", 0.4249, 0.2766, 0.25], ["F", "12l", 0.0817, 0.4213, 0.1192]], "relaxed_in": "r²SCAN", "starting_structure": "a calculated one from the Materials Project"}, "ground_state": {"method": "r²SCAN", "program": "dft", "energy_above_hull_meV_per_atom": 0, "magnetic_order": "none"}, "notes_on_the_results": {"notes": ["The line at 187 cm⁻¹ is 99% as strong as the strongest, so a small error could make them change places.", "In the vibration at 421 cm⁻¹, with the largest move of an atom taken as 0.1 Å, the first-order changes of length include +0.02 to +0.03 Å for Be–F (1.53 to 1.59 Å long), +0.02 Å for Zn–F (2.02 Å long) and −0.07 Å for Rb–F (2.83 Å long).", "For the three strongest lines, the sites with at least 15% of the kinetic energy are: F1 (43%), F2 (37%) and Be (20%) in the A1′ line at 421 cm⁻¹; F2 (77%) in the A1′ line at 187 cm⁻¹; F2 (79%) in the A1′ line at 262 cm⁻¹. An element's sites are numbered in the structure's order."]}, "run_times": {"this_property": ["r²SCAN DFPT Γ-point phonons, permittivity and Born charges with their ground state (28 atoms, 48 k-points, further k-points of its own for the field's response): 1.8 min on 16 vCPUs (Intel Xeon).", "r²SCAN DFPT Raman tensors and χ⁽²⁾ with their ground state (28 atoms, 18 k-points, further k-points of its own for the field's response): 79 s on 16 vCPUs (Intel Xeon).", "Together these used 50 vCPU-minutes."]}}